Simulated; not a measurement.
{"what": "The passage of one Au atom through monolayer 1H-MoTe₂ with one Mo vacancy.", "series": ["Metals through monolayer 1H-MoTe₂ with one Mo vacancy (the metal changes)", "Au through openings in monolayer 1H-MoTe₂ (the opening changes)", "Au through sheets with one metal vacancy (the sheet changes)"], "method": "Plane-wave PAW DFT in our DFT code, with a smooth cutoff about 450 eV, Gaussian smearing of 0.01 eV, a dipole correction and a search for lower electronic states at each minimum and top. Structures, and every value that names no other method, are from r²SCAN+rVV10 on Γ alone, at its own lattice constant. The values of HSE06+rVV10, rev-vdW-DF2, RPBE are single points at those structures, and not their own minima or saddles. HSE06's rVV10 has our DFT code's own fitted damping. RPBE has no dispersion. Each value under energies includes the change that r²SCAN+rVV10 gave on a Γ-centred 3×3 k-mesh. The periodic cell is neutral, with one guest, and the sheet free-standing, with no substrate, metal film or field. Energies are static, with no zero-point or thermal terms, and with collinear spin and no spin–orbit coupling.", "search": "The learned potential PET-MAD-S 1.6 proposed the structures: it dropped the atom on up to ten spots of each face (or of one, where they're alike) and put it at 16 random places in the sheet, all within 2.6 Å of the defect's middle, and relaxed 3 ways through, of which 1 had its minima relaxed in DFT. The minima and tops given here were then relaxed in r²SCAN+rVV10, with every atom free and the cell fixed, the tops by a climbing elastic band. The atom was also dropped into the widest channel in r²SCAN+rVV10 itself. The path is the lowest over all those hops, which may be joined through copies by symmetry. Hops that looked far lower than the highest weren't climbed. No path was tried on which the atom stays behind in place of one of the sheet's, so a lower route may exist.", "lab_check": "The barriers are unchecked, as we found no measured one for a metal's passage through a known opening. Against related measurements, mostly on supported sheets or bulk crystals, r²SCAN+rVV10 missed two of our marks. Taking a top under the free atom's energy plus 0.3 eV as passable, it gave 4 of 5 reported outcomes (3 of them inferred with DFT's help), but not the only one that was blocked, Au at bilayer silica. For K on graphene it gave a binding 46% (0.46 eV) stronger, and a height just over 7% lower, than those on graphite, against marks of 25% and 7%. It met our marks on 6 bond lengths in graphene's holes (1.2% off on average; 4 are EXAFS fits of N-doped carbon powders) and on adatoms' sites and magnetism (5 of 6 right, but not Co's site).", "known_errors": "The search can miss a lower path or minimum. A second one, with other random starts and twice the effort, moved 5 of 58 random cases' barriers by over 0.1 eV: one down by 0.4 eV (53%), and four up by 8 to 14%. Another learned potential led DFT to a barrier over 0.1 eV lower in 2 of 27 (by 4 to 5%), and to such a deeper minimum in 1 of 28 (by 7% of its binding). Cells about twice as large moved 10 barriers by 0.05 eV on average (1.5% of their mean, but 45% of the smallest), and their binding energies by up to 7%, though the cases that depend most on the k-mesh weren't among them. In 4 cases VASP, on the same structures, differed by up to 0.02 eV in the barrier (at most 8%) and up to 0.13 eV in the binding energy (29% of that one).", "definitions": "A minimum counts if the guest has pulled none of the sheet's atoms from its place and lies within 3.4 Å of the defect's axis, or else only where no other was found. A landing is the lowest such one that an atom dropped from that side relaxed into, which can lie within the sheet, or at which the proposed paths stopped at over 2.3 Å from the middle on that side, if the way from there has the same top. A barrier is the path's top over that landing, so it leaves out the energy to get away again afterwards. The binding energy is the free atom's and the empty sheet's, less that of the deepest minimum that counts, which needn't lie on the path. A height is over the sheet's middle plane, as that lies about the atom. The solid metal is fcc Au.", "empty_sheet": {"cell": "Te42Mo20", "unstrained_lattice_constant_A": 3.54, "faces_are_alike": true, "widest_straight_channel_radius_to_the_nuclei_A": 2.06, "cell_moment_muB": {"r²SCAN+rVV10": 4.0, "HSE06+rVV10": 4.0, "rev-vdW-DF2": 4.0, "RPBE": 4.0}, "highest_filled_and_lowest_empty_level_from_the_upper_vacuum_eV": {"r²SCAN+rVV10": [-4.87, -4.43], "HSE06+rVV10": [-5.09, -4.28]}, "about": "This is the lowest form that was found from starts near the plain cut. One whose atoms have hopped to other sites could be lower.", "largest_move_as_the_opening_relaxed_A": 0.32}, "free_atom_moment_muB": {"r²SCAN+rVV10": 1.0, "HSE06+rVV10": 1.0, "rev-vdW-DF2": 1.0, "RPBE": 1.0}, "outcome": "A trap lies on the path, out of which the atom has to climb about 2.5 eV in r²SCAN+rVV10, more than the barrier from above. In r²SCAN+rVV10 the opening holds the atom 2.9 eV more tightly than the perfect sheet does, so getting away costs more than passing.", "energies": {"barrier_from_above_eV": {"r²SCAN+rVV10": 0.55, "HSE06+rVV10": 0.56, "rev-vdW-DF2": 0.56, "RPBE": 0.58}, "binding_energy_eV": {"r²SCAN+rVV10": 4.3, "HSE06+rVV10": 4.5, "rev-vdW-DF2": 3.77, "RPBE": 2.7}, "top_over_the_free_atom_eV": {"r²SCAN+rVV10": -1.84, "HSE06+rVV10": -1.7, "rev-vdW-DF2": -1.74, "RPBE": -1.08}, "top_over_the_deepest_minimum_eV": {"r²SCAN+rVV10": 2.45, "HSE06+rVV10": 2.8, "rev-vdW-DF2": 2.04, "RPBE": 1.62}, "deepest_minimum_over_the_solid_metal_eV": {"r²SCAN+rVV10": -0.48}, "top_over_the_solid_metal_eV": {"r²SCAN+rVV10": 1.97}, "deepest_minimum_over_an_adatom_on_the_perfect_sheet_eV": {"r²SCAN+rVV10": -2.9, "HSE06+rVV10": -3.25, "rev-vdW-DF2": -2.51, "RPBE": -2.06}, "top_over_an_adatom_on_the_perfect_sheet_eV": {"r²SCAN+rVV10": -0.45, "HSE06+rVV10": -0.45, "rev-vdW-DF2": -0.48, "RPBE": -0.44}}, "agreement": {"barrier_from_above": "The 4 functionals span 0.03 eV (5% of r²SCAN+rVV10's value), and agree on the sign.", "binding_energy": "The 4 functionals span 1.80 eV (42% of r²SCAN+rVV10's value), and agree on the sign.", "top_over_the_free_atom": "The 4 functionals span 0.76 eV (41% of r²SCAN+rVV10's value), and agree on the sign."}, "landing_from_above": {"height_A": 3.77, "nearest_neighbours_A": {"Te": [2.58]}, "guest_hirshfeld_moment_muB": 0.03, "guest_bader_charge_e": -0.25, "largest_move_of_a_sheet_atom_A": 0.24, "cell_moment_muB": {"r²SCAN+rVV10": 3.0, "HSE06+rVV10": 3.0, "rev-vdW-DF2": 3.0, "RPBE": 3.0}, "highest_filled_and_lowest_empty_level_from_the_upper_vacuum_eV": {"r²SCAN+rVV10": [-4.81, -4.38], "HSE06+rVV10": [-5.01, -4.26]}}, "deepest_minimum": {"height_A": -0.17, "nearest_neighbours_A": {"Te": [2.66, 2.66, 2.66, 2.67, 2.92]}, "guest_hirshfeld_moment_muB": 0.02, "guest_bader_charge_e": -0.39, "largest_move_of_a_sheet_atom_A": 0.55, "cell_moment_muB": {"r²SCAN+rVV10": 1.0, "HSE06+rVV10": 1.0, "rev-vdW-DF2": 1.0, "RPBE": 1.0}, "highest_filled_and_lowest_empty_level_from_the_upper_vacuum_eV": {"r²SCAN+rVV10": [-4.77, -4.35], "HSE06+rVV10": [-5.11, -4.22]}}, "top_of_the_path": {"height_A": 3.56, "nearest_neighbours_A": {"Te": [2.61, 2.88]}, "guest_hirshfeld_moment_muB": 0.02, "guest_bader_charge_e": -0.22, "largest_move_of_a_sheet_atom_A": 0.51, "cell_moment_muB": {"r²SCAN+rVV10": 3.0, "HSE06+rVV10": 3.0, "rev-vdW-DF2": 3.0, "RPBE": 3.0}, "highest_filled_and_lowest_empty_level_from_the_upper_vacuum_eV": {"r²SCAN+rVV10": [-4.83, -4.45], "HSE06+rVV10": [-5.05, -4.36]}, "energy_of_bending_the_sheet_alone_eV": 0.46}, "path": {"about": "From above to below, in r²SCAN+rVV10, without the finer mesh. Energies count from the landing from above, and the images' include the smearing's entropy.", "steps": [{"minimum_eV": 0.0, "height_A": 3.77, "nearest_neighbours_A": {"Te": [2.58]}}, {"hop": "climbed", "top_eV": 0.55, "images_height_A": [3.77, 3.93, 3.96, 3.56, 2.94, 1.97, 0.87, 0.22, -0.17], "images_eV": [0.0, 0.15, 0.36, 0.55, 0.33, -0.42, -0.9, -1.92, -1.93], "images_cell_moment_muB": [3.0, 3.0, 3.0, 3.0, 3.0, 1.0, 1.0, 1.0, 1.0]}, {"minimum_eV": -1.93, "height_A": -0.17, "nearest_neighbours_A": {"Te": [2.66, 2.66, 2.66, 2.67, 2.92]}}, {"hop": "climbed", "top_eV": 0.55, "images_height_A": [-0.17, -0.62, -1.45, -2.45, -3.12, -3.56, -3.96, -3.94, -3.77], "images_eV": [-1.93, -1.33, -0.54, -0.13, 0.41, 0.55, 0.36, 0.17, 0.0], "images_cell_moment_muB": [1.0, 1.0, 1.0, 1.0, 3.0, 3.0, 3.0, 3.0, 3.0]}, {"minimum_eV": 0.0, "height_A": -3.77, "nearest_neighbours_A": {"Te": [2.58]}}], "crosses_this_far_from_the_axis_A": 0.7}, "structures": {"about": "Cartesian positions in Å, from r²SCAN+rVV10, of the guest and of 24 of the sheet's atoms about its way.", "cell": [[15.928, 3.065, 0.0], [-10.619, 12.261, 0.0], [0.0, 0.0, 18.0]], "empty": ["Te 1.80 -1.00 1.67", "Te 1.80 -1.00 -1.67", "Mo -1.86 3.22 0.00", "Te 0.00 1.91 1.51", "Te 0.00 1.90 -1.51", "Te -1.76 5.14 1.86", "Te -1.76 5.14 -1.86", "Mo 3.71 -0.03 0.00", "Te 5.37 -1.05 1.85", "Te 5.37 -1.05 -1.85", "Mo 1.85 3.23 0.00", "Te 3.54 2.03 1.79", "Te 3.54 2.03 -1.79", "Te 1.76 5.15 1.86", "Te 1.76 5.15 -1.86", "Mo -1.83 -3.14 0.00", "Te 0.00 -4.06 1.80", "Te 0.00 -4.06 -1.80", "Mo -3.72 -0.03 0.00", "Te -1.80 -1.00 1.67", "Te -1.80 -1.00 -1.67", "Te -3.55 2.03 1.79", "Te -3.55 2.03 -1.79", "Mo 1.83 -3.14 0.00"], "landing_from_above": ["Au -0.01 3.52 3.81", "Te 1.65 -1.04 1.57", "Te 1.67 -1.04 -1.63", "Mo -1.84 3.22 0.04", "Te 0.00 2.06 1.69", "Te 0.00 2.06 -1.54", "Te -1.80 5.19 1.86", "Te -1.77 5.16 -1.82", "Mo 3.61 0.00 0.00", "Te 5.30 -1.04 1.83", "Te 5.29 -1.03 -1.83", "Mo 1.85 3.23 0.04", "Te 3.53 2.04 1.81", "Te 3.51 2.06 -1.78", "Te 1.80 5.20 1.86", "Te 1.77 5.17 -1.82", "Mo -1.90 -3.23 -0.02", "Te 0.01 -4.10 1.75", "Te 0.00 -4.11 -1.79", "Mo -3.61 -0.01 0.00", "Te -1.65 -1.05 1.58", "Te -1.68 -1.06 -1.63", "Te -3.52 2.03 1.82", "Te -3.50 2.04 -1.79", "Mo 1.90 -3.22 -0.02"], "deepest_minimum": ["Au 0.60 0.35 -0.20", "Te 1.82 -1.12 1.66", "Te 1.97 -1.21 -1.88", "Mo -1.87 3.29 -0.02", "Te -0.06 2.14 1.65", "Te -0.07 2.31 -1.88", "Te -1.77 5.19 1.86", "Te -1.78 5.21 -1.89", "Mo 3.68 -0.06 -0.07", "Te 5.33 -1.04 1.81", "Te 5.40 -1.05 -1.87", "Mo 1.78 3.22 -0.07", "Te 3.51 2.03 1.71", "Te 3.55 2.05 -1.83", "Te 1.77 5.15 1.80", "Te 1.79 5.22 -1.87", "Mo -1.88 -3.20 0.09", "Te 0.03 -4.11 1.81", "Te -0.03 -4.08 -1.75", "Mo -3.71 -0.04 0.09", "Te -1.92 -1.11 1.83", "Te -1.67 -0.97 -1.46", "Te -3.54 2.06 1.80", "Te -3.56 2.00 -1.75", "Mo 1.91 -3.26 -0.02"], "top_of_the_path": ["Au 0.66 0.93 3.46", "Te 2.01 -1.20 2.08", "Te 1.66 -1.00 -1.47", "Mo -1.88 3.30 -0.14", "Te -0.02 1.77 1.09", "Te -0.06 2.24 -1.88", "Te -1.75 5.13 1.80", "Te -1.82 5.26 -1.93", "Mo 3.62 -0.05 0.12", "Te 5.39 -1.03 1.90", "Te 5.29 -1.04 -1.75", "Mo 1.86 3.24 -0.12", "Te 3.48 2.07 1.79", "Te 3.54 1.96 -1.78", "Te 1.74 5.12 1.79", "Te 1.79 5.21 -1.92", "Mo -1.84 -3.22 0.04", "Te -0.01 -4.12 1.87", "Te 0.05 -4.07 -1.72", "Mo -3.71 -0.04 -0.04", "Te -1.71 -1.00 1.56", "Te -1.68 -0.99 -1.56", "Te -3.50 2.05 1.71", "Te -3.57 2.03 -1.85", "Mo 1.84 -3.17 0.13"]}, "run_times": ["relaxation with r²SCAN+rVV10 in our DFT code (3 atoms): 9 s on 8 vCPUs (AMD EPYC).", "starting structures, relaxed by the learned potential PET-MAD-S 1.6 (62 atoms): 40 s on 4 vCPUs (AMD EPYC).", "r²SCAN+rVV10 relaxations in our DFT code, with searches for lower electronic states, 25 runs (62 to 63 atoms): 270 to 3,180 s each on 16 vCPUs (AMD EPYC, Intel Xeon).", "a search for resting places and paths, by the learned potential PET-MAD-S 1.6 (63 atoms): 894 s on 8 vCPUs (AMD EPYC).", "r²SCAN+rVV10 climbing elastic band in our DFT code, with a search for lower electronic states at its top, 2 runs (63 atoms): 2,975 to 5,802 s each on 16 vCPUs (AMD EPYC, Intel Xeon).", "single points in our DFT code, with searches for lower electronic states, by r²SCAN+rVV10, rev-vdW-DF2, RPBE, 5 runs (1 to 63 atoms): 32 to 1,654 s each on 16 vCPUs (AMD EPYC).", "HSE06+rVV10 single point in our DFT code, started from r²SCAN+rVV10's, with searches for lower electronic states, 5 runs (1 to 63 atoms): 14 to 113 s each on one H200.", "single points in our DFT code, with searches for lower electronic states, by r²SCAN+rVV10 (62 atoms): 255 s on 16 vCPUs (AMD EPYC).", "r²SCAN+rVV10 relaxation of the solid metal in our DFT code (1 atoms): 7 s on 8 vCPUs (AMD EPYC)."]}